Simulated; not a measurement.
{"formula": "LiAgCuF6", "space_group": "C2/c", "property": "magnetic ground state among collinear orders", "method": {"name": "r²SCAN", "program": "dft", "known_error": "On insulators without a U in our tests, it told rightly whether a magnet has a net moment or is an antiferromagnet in 124 of 135, missed measured ordered moments by 0.4 μB on average, and gave an order to 9 of 22 that really have none. Its competing phases and elements may have used any of our builds. Put on one zero, their energies agreed within 0.13 meV per atom in nine of ten, but about one magnetic run in fifty ended in another state."}, "notes": ["The moments are spins alone, and a site's is that within a sphere whose radius is about 0.4 of its atom's shortest bond.", "A label such as F2 counts that element's sites, in the structure's order."], "caution": "Some of these results are doubtful; see the notes after them.", "values": {"magnetic_order": "antiferromagnetic", "kind_of_order_is_decided_in_this_method": false, "net_moment_μB_per_formula_unit": 0.0, "site_moments_μB": {"Ag": [0.55, -0.55], "Cu": [1.12, -1.12], "F2": [0.14, -0.14]}, "list_of_orders_from_another_structure_or_filling": [{"order": "the ground state's order (spins opposed in 2/3 of the Ag–Cu pairs at 3.73 Å, none of the Ag–Ag pairs at 4.66 Å and 2/3 at 5.04 Å)", "energy_meV_per_magnetic_atom": -13.7}, {"order": "spins opposed in half of the Ag–Cu pairs at 3.73 Å, none of the Ag–Ag pairs at 4.66 Å and none at 5.04 Å", "energy_meV_per_magnetic_atom": -11.3}, {"order": "Ag opposed to Cu (spins opposed in all of the Ag–Cu pairs at 3.73 Å, none of the Ag–Ag pairs at 4.66 Å and none at 5.04 Å)", "energy_meV_per_magnetic_atom": -7.7}, {"order": "parallel spins (0.7 μB on Ag)", "energy_meV_per_magnetic_atom": 0}]}, "structure": {"cell": {"a": 4.962, "b": 8.876, "c": 9.473, "beta": 91.65}, "sites": [["Li", "4e", 0, 0.3169, 0.25], ["Ag", "4a", 0, 0, 0], ["Cu", "4e", 0, 0.6495, 0.25], ["F", "8f", 0.1584, 0.4911, 0.3615], ["F", "8f", 0.1773, 0.2045, 0.8578], ["F", "8f", 0.1932, 0.1521, 0.3663]], "relaxed_in": "r²SCAN", "starting_structure": "a calculated one from the Alexandria database"}, "ground_state": {"method": "r²SCAN", "program": "dft", "energy_above_hull_meV_per_atom": 0}, "notes_on_the_results": {"notes": ["By their coarse meshes of k-points, the list's energies can be several meV off.", "The runs in the list of orders had another structure, spin state or filling of the orbitals than the ground state, so their energies don't measure the coupling of its spins.", "The crystal's relaxation began in space group P-31c with 18 atoms in the primitive cell, and didn't keep that symmetry.", "The magnetic order is undecided, since the states that were compared may fill their orbitals differently. The values are for the one that ends lowest. Spins are opposed in all of the Ag–Cu pairs at 3.63 Å and in all at 3.72 Å. The spins form alternating (100) layers, 2.5 Å apart.", "This is the lowest state found from nine collinear starts. The list's distances and energies, per Ag or Cu atom, are from rougher runs with fewer k-points, on the structure to which parallel spins first relaxed. With the two compared states relaxed and with the full k-points, this state lies 75 meV per Ag or Cu atom below parallel spins. The list leaves out further states, from −4.6 up.", "This order ends lower than in the list, after a relaxation that strains the crystal by up to 2.2% and shifts atoms by up to 0.23 Å.", "This order drops a symmetry axis through the Ag ions, whose partly filled d level can then take a filling of its orbitals that parallel spins may have missed. So its difference from parallel spins may not be a coupling of the spins, and the order is in doubt.", "Parallel spins gain 35 meV per Ag or Cu atom by a distortion that changes the crystal's symmetry, to which an opposed order led, and the comparison allows for that.", "Without a U, the gap in r²SCAN of a compound with moments on an open d shell can be several times too narrow."]}}